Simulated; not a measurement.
{"formula": "Sr2RhPt3In4", "space_group": "P-4m2", "property": "orbital make-up of the electronic states", "method": {"name": "r²SCAN, with Löwdin's projections of the states", "program": "our DFT code", "known_error": "In our tests on 61 crystals, our DFT code and VASP agreed within 0.05 eV on a centre and 1 point on a share nine times in ten, but another choice of orbitals often changes a share by 10 to 60% of itself, and typically moves a centre by 0.1 eV, or by 0.3 for an early metal's d and 0.7 for a metal's p."}, "notes": ["Our DFT code projects the states on free atoms' orbitals, made orthogonal by Löwdin's method, and our own script averages over energy, so counts and shares are approximate.", "A shell's centre is the mean energy of the middle 80% of its filled states, over all its element's atoms, and its marks are the means around their 10% and 90% points. Its count includes its share of the bonds, so a formally empty shell has one too.", "Energies are from the Fermi level, and states are counted down to −12 eV, or −17 for In 5s and In 5p. A shell may have gaps between its marks, so its centre is a mean and needn't be a level. Weight in a distant band can pull a mark far out, and the centre too.", "Densities of states are of both spins, and are converged to about 5%, except beside narrow peaks and in dips. Those at the Fermi level are averaged over about 0.1 eV, so beside a steep edge they take in its tail.", "The rest of the states lies in shells that aren't named, such as most elements' outer s, or in no orbital, as between the atoms. Most metals' empty p shells aren't projected on, so their neighbours' counts and shares take in part of that weight.", "The empty d shell of Sr is projected on for the shares, and not for the counts.", "The d shell of Sr is wide enough to take in part of the neighbours' states, so its weight at the Fermi level can be too high.", "These states are calculated without spin–orbit coupling, which would split In 5p and Pt 5d."], "structure": {"cell": {"a": 4.544, "c": 11.121}, "sites": [["Sr", "2g", 0, 0.5, 0.2404], ["Rh", "1a", 0, 0, 0], ["Pt", "1b", 0.5, 0.5, 0], ["Pt", "2g", 0, 0.5, 0.6358], ["In", "1c", 0.5, 0.5, 0.5], ["In", "1d", 0, 0, 0.5], ["In", "2g", 0, 0.5, 0.8752]], "relaxed_in": "r²SCAN", "starting_structure": "a calculated one from the Alexandria database"}, "values": {"filled_shells": {"Rh 4d": {"electrons_per_atom": 8.6, "centre_eV": -1.95, "lower_mark_eV": -3.5, "upper_mark_eV": -1.1}, "Pt 5d": {"electrons_per_atom": 9.2, "centre_eV": -3.19, "lower_mark_eV": -4.4, "upper_mark_eV": -2.0}, "In 5s": {"electrons_per_atom": 1.3, "centre_eV": -5.86, "lower_mark_eV": -8.1, "upper_mark_eV": -1.4}, "In 5p": {"electrons_per_atom": 2.2, "centre_eV": -3.0, "lower_mark_eV": -6.1, "upper_mark_eV": -0.5}}, "states_at_the_fermi_level_per_eV_per_atom": 0.41, "mean_states_per_eV_per_atom_in_ranges_from_the_fermi_level": {"−1.5 to 0 eV": 0.45, "−0.3 to 0 eV": 0.41, "0 to 0.3 eV": 0.46, "0 to 1.5 eV": 0.48}, "shares_at_the_fermi_level_percent": {"In 5p": 43, "Sr 4d": 16, "Pt 5d": 15, "Rh 4d": 9, "In 5s": 7, "the rest": 9}, "states_at_the_fermi_level_per_eV_per_atom_of_its_element": {"Sr 4d": 0.33, "Rh 4d": 0.36, "Pt 5d": 0.2, "In 5s": 0.069, "In 5p": 0.44}}, "ground_state": {"method": "r²SCAN", "program": "our DFT code", "energy_above_hull_meV_per_atom": 29, "magnetic_order": "none"}, "notes_on_the_results": {"notes": ["Within 1.5 eV of the Fermi level the density of states, per eV and atom and averaged over about 0.1 eV, is highest (0.86) at the lower end of that range. Within 1.5 eV of the Fermi level it is lowest (0.38) at −0.85 eV."]}, "run_times": {"this_property": ["Our DFT code, r²SCAN single point with density of states, 2 runs (10 atoms, 256 k-points, 1,350-point k-mesh for the density of states): 40 to 44 s each on 16 vCPUs (AMD EPYC).", "Of these, the runs added for the analysis of the shells (methods run: r²SCAN) used 12 vCPU-minutes.", "Of these, the runs added for the analysis of the Fermi level (methods run: r²SCAN) used 11 vCPU-minutes.", "A calculation may also rest on runs that weren't added for it."]}}